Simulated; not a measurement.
{"formula": "Na5AgCl6", "space_group": "C2/m", "property": "electric field gradients and quadrupole couplings", "method": {"name": "r²SCAN", "program": "dft", "known_error": "In our tests on 74 crystals, 83 quadrupole couplings of various elements lay typically 10% from the measured ones, and within 25% four times in five, though small ones can be far off."}, "notes": ["The gradients are for atoms at rest. Vzz is the tensor's principal value of largest size. A coupling is the size of eQVzz/h, for the isotope's tabulated quadrupole moment Q (Stone, IAEA, INDC(NDS)-0833, 2021). A site's number counts its element's sites in the structure's order.", "The remaining notes are on the crystal's structure and ground state.", "r²SCAN puts Cu's and Ag's filled d levels too high, so such a compound's gap is typically 1 to 2 eV too narrow, and can close."], "values": {"sites": {"Na1": {"Vzz_1e21_V_per_m2": 0.052, "asymmetry": 0.37, "isotope": "23Na", "quadrupole_coupling_size_MHz": 0.131, "highest_NQR_line_MHz": 0.067}, "Na2": {"Vzz_1e21_V_per_m2": -0.027, "asymmetry": 0.12, "isotope": "23Na", "quadrupole_coupling_size_MHz": 0.069, "highest_NQR_line_MHz": 0.035}, "Na3": {"Vzz_1e21_V_per_m2": 0.013, "asymmetry": 0.33, "isotope": "23Na", "quadrupole_coupling_size_MHz": 0.032, "highest_NQR_line_MHz": 0.016}, "Ag": {"Vzz_1e21_V_per_m2": -0.096, "asymmetry": 0.23}, "Cl1": {"Vzz_1e21_V_per_m2": 2.4, "asymmetry": 0.01, "Vzz_axis": "along its bonds to Ag and Na", "isotope": "35Cl", "quadrupole_coupling_size_MHz": 4.75, "highest_NQR_line_MHz": 2.37}, "Cl2": {"Vzz_1e21_V_per_m2": 2.36, "asymmetry": 0.01, "Vzz_axis": "along its bonds to Ag and Na", "isotope": "35Cl", "quadrupole_coupling_size_MHz": 4.67, "highest_NQR_line_MHz": 2.34}}}, "structure": {"cell": {"a": 6.855, "b": 11.873, "c": 6.853, "beta": 109.46}, "sites": [["Na", "2a", 0, 0, 0], ["Na", "4g", 0, 0.3348, 0], ["Na", "4h", 0, 0.167, 0.5], ["Ag", "2d", 0, 0.5, 0.5], ["Cl", "4i", 0.25, 0, 0.749], ["Cl", "8j", 0.25, 0.3335, 0.7502]], "relaxed_in": "r²SCAN", "starting_structure": "a calculated one from the Alexandria database"}, "ground_state": {"method": "r²SCAN", "program": "dft", "energy_above_hull_meV_per_atom": 3, "magnetic_order": "none"}, "notes_on_the_results": {"notes": ["By Löwdin's projections, Cl1's p orbital along the axis of Vzz holds 1.90 electrons, and the two across it 1.93 each on average; Cl2's p orbital along the axis of Vzz holds 1.90 electrons, and the two across it 1.93 each on average. These counts move charge from anions to cations, so they compare only between sites with like neighbours, and to about 0.03 electron. In our tests an imbalance of under 0.2 electron followed the gradient poorly."]}, "run_times": {"this_property": ["r²SCAN single point with electric field gradients (12 atoms, 160 k-points): 13 s on 4 vCPUs (AMD EPYC).", "r²SCAN single point (12 atoms, 160 k-points): 12 s on 4 vCPUs (AMD EPYC).", "Together these used 1.7 vCPU-minutes."]}}